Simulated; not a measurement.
{"formula": "Rb3TmY2Se6", "space_group": "C2/m", "property": "refractive index and optical absorption", "method": {"name": "r²SCAN+rVV10 by independent particles, moved to HSE06's gap, without excitons, local fields, phonons or spin–orbit coupling", "program": "our DFT code", "known_error": "We have no test with 4f electrons held in the core, and in our tests on 54 other crystals with direct gaps over 1.2 eV, it missed the refractive index measured below the gap by 3% on average."}, "notes": ["The 4f electrons of Tm are held in the core, so every transition from or to them is missing, and the real crystal can absorb light below these onsets.", "The onsets share the error of HSE06's gap. In our tests on six semiconductors with 4f electrons in the core, HSE06's gap was narrower than the measured one, mostly an edge of absorption, by 0.35 eV on average and by up to 0.6.", "Coordinates of k are in the reciprocal axes of the conventional cell.", "The remaining notes are on the crystal's structure and ground state.", "Tm is calculated as trivalent, with its 4f electrons held in the core, so their moment and levels are left out. Its PAW file is pslibrary's, regenerated with an added f projector that was set by agreement with VASP.", "Tm's empty 4f level may really lie below the conduction band, and narrow the gap.", "The gap in r²SCAN+rVV10 is usually too narrow, unless a real 4f level lies inside it."], "values": {"refractive_index_at_long_wavelengths": 2.25, "electronic_permittivity": 5.06, "refractive_index_at_589_nm": 2.38, "refractive_index_at_589_nm_by_polarisation": {"perpendicular to the ab plane": 2.3, "along b": 2.43, "along a": 2.43}, "birefringence_at_long_wavelengths": 0.095, "birefringence_at_589_nm": 0.13, "abbe_number": 12, "onset_of_direct_absorption_at_1_per_μm_eV": 3.6, "onset_above_band_gap_eV": 0.83, "onset_of_direct_absorption_at_10_per_μm_eV": 3.66, "direct_absorption_at_589_nm_per_μm": 0, "efficiency_of_an_ideal_solar_cell_0.5_μm_thick_by_direct_absorption_percent": 0.7}, "structure": {"cell": {"a": 7.236, "b": 12.537, "c": 8.252, "beta": 107}, "sites": [["Rb", "2a", 0, 0, 0], ["Rb", "4g", 0, 0.3324, 0], ["Tm", "2d", 0, 0.5, 0.5], ["Y", "4h", 0, 0.1666, 0.5], ["Se", "4i", 0.2362, 0, 0.697], ["Se", "8j", 0.2303, 0.3353, 0.6966]], "relaxed_in": "r²SCAN+rVV10", "starting_structure": "a calculated one from the Alexandria database"}, "ground_state": {"method": "r²SCAN+rVV10", "program": "our DFT code", "energy_above_hull_meV_per_atom": 1, "magnetic_order_without_4f_moments": "none"}, "notes_on_the_results": {"notes": ["Every transition is moved up by 0.52 eV, which makes the least direct gap 3.29 eV, as in HSE06. The band gap in HSE06 is 2.76 eV, and without phonons nothing is absorbed between the two.", "The transition across r²SCAN+rVV10's least direct gap, at a point near k = (0, 0.89, 0), is forbidden or nearly so: its Kane energy 2|p|²/m is under 0.01 eV. The first transition at that point whose mean Kane energy is 1 eV or more lies 0.41 eV higher.", "Direct absorption that is under 1 per μm, but can still matter in a thick piece, begins at the least direct gap of 3.29 eV.", "Up to 10 eV, the mean ε₂, smoothed by 0.1 eV, has peaks of 8.8 at 4.2 eV, 8.0 at 6.5 eV and 7.6 at 7.4 eV.", "Sunlight (AM1.5G) offers 3.4 mA/cm² above the band gap of 2.76 eV, of which a film 500 nm thick on a mirror, with no reflection at its front, absorbs 0.3 by direct transitions. With only the radiative loss of a perfect absorber with that gap, a film's efficiency would be 0.7%. With so indirect a gap a real film also absorbs with a phonon's help, as silicon does, and could be far more efficient."]}, "run_times": {"this_property": ["Our DFT code, HSE06 single point with band energies (12 atoms, 30 k-points, bands at 6 k-points): 3.1 min on 16 vCPUs (Intel Xeon).", "Our DFT code, r²SCAN+rVV10 single point with independent-particle optics (12 atoms, 48 k-points, 156 bands, k·p interpolation between the k-points): 3.2 min on 4 vCPUs (Intel Xeon).", "Our DFT code, r²SCAN+rVV10 single point with independent-particle optics (12 atoms, 48 k-points, 1 k-point for the optics, 42 empty bands): 58 s on 4 vCPUs (Intel Xeon).", "Together these used 66 vCPU-minutes."]}}